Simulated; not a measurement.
{"material": "amorphous SiO₂/largely crystalline HfO₂ with an oxide layer of 75% Lu and 25% Sn", "family": "dipole layers between amorphous silica and largely crystalline hafnia", "design": {"dopant": "Sn", "codopant": "Lu", "share": 75}, "added_cations_1e14_per_cm2": {"Lu": 5.44, "Sn": 1.81}, "method": "Learned potentials made this structure. NEP89 quenched the two films, and PET-MAD relaxed them, and then, with every mass set to 25 u, melted the middle of the stack at 5000 K, held it at 3200 K for 4.5 ps, cooled it to 1400 K in 9 ps and then to 100 K, and relaxed it. r²SCAN at 500 eV (PAW, Γ point, dipole correction) then relaxed it for up to 12 steps, towards 0.12 eV/Å. Atoms tagged 0 stayed where the potentials put them, and those tagged 2 moved as one body. The undoped stacks' and crystalline oxides' values were calculated beforehand in the DFT code, with the same PAW files. A threshold shift is the vacuum step of a blank, which is the same stack with a layer of HfO₂, less this stack's.", "check_against_measurements": "This method missed its check: for six elements, differences between mean shifts were 0.32 V off, where 0.25 was allowed and predicting no change gives 0.44. That supports a large change's direction, and not its size. The other quantities are unchecked. No measured shift was compared for Lu. No measured shift was compared for Sn.", "limits": "There is no silicon channel, gate metal or fixed charge, and the layer was put at the interface by hand. The potentials have no explicit long-range electrostatics. PET-MAD's energies favour large dipoles more than r²SCAN's do, so it probably exaggerates differences between layers. The slab's free faces can set its gap. The melt's height is fixed by an assumed volume for each oxide, which the added thickness mostly repeats.", "note": "This is one small glass. Its step scatters from glass to glass by 0.6 to 1.2 V, depending on the layer, so only the mean of many is a prediction. A state's shares are as the DFT code divides it among the atoms, and another division would give other shares.", "zero_of_the_shifts": "The blank only adds HfO₂ to HfO₂, which should shift nothing, yet its vacuum step lies 0.26 ± 0.05 V from that of the stack with no layer, for an unknown cause. So the zero of these shifts is unsure by about that much, and those from the blank were mostly more negative than the measured ones.", "threshold_shift_of_all_cells_V": {"mean": -0.332, "standard_error": 0.072, "cells": 120, "mean_from_the_stack_with_no_layer": -0.061}, "r2SCAN": {"vacuum_step_hafnia_less_silica_eV": -1.436, "slab_gap_eV": 3.416, "highest_filled_state_shares": {"O": 0.89, "Si": 0.02, "Hf": 0.0, "Lu": 0.08, "Sn": 0.0}, "lowest_empty_state_shares": {"O": 0.56, "Si": 0.01, "Hf": 0.15, "Lu": 0.01, "Sn": 0.27}, "threshold_shift_V": -0.172, "largest_force_left_eV_per_angstrom": 0.072, "dopants": {"Lu": {"effective_coordination_number": 5.28, "oxygen_bond_angstrom": 2.21, "share_of_its_oxygens_on_Si": 0.46, "share_of_its_oxygens_on_Hf": 0.65}, "Sn": {"effective_coordination_number": 5.21, "oxygen_bond_angstrom": 2.055, "share_of_its_oxygens_on_Si": 0.11, "share_of_its_oxygens_on_Hf": 1.0}}, "Si_O_Si_bridges": 41, "oxygens_on_one_Si": 14, "O_O_bonds": 0}, "structure_from_the_learned_potentials": {"cell_angstrom": [10.5, 10.5, 29.0], "elements": "O O O Si O Si O Si O O O Si Si O Si O Si O O Si O O O Si Si O O O Si Si O Si O Si O Si O Si O Si O O Si O Si O O O O Si O O O O O O O O O O Si O Si O Si O O O O O Si O Hf Hf O Hf O O O O O O Hf O Hf Hf O Hf O Hf O O O O O Hf Hf Hf O O Hf O Hf O O O O Hf Hf O O O Hf O O O Hf O O Hf O O O Hf O O O O O O Hf O Hf O O O Hf O O Hf O O Hf O Lu Sn O O Lu O O O O O O O O Lu Lu Sn O O O Lu Lu", "tags": "111010011010001111101001000000111001010101100100101101010011110010001110222112122122121111221112111212121121212122121122212221212111212212121221111111111111111111111", "positions_angstrom": [[10.309, 5.39, 14.102], [5.278, 3.176, 13.382], [4.767, 0.188, 9.797], [3.048, 6.274, 8.431], [5.607, 5.448, 9.462], [3.704, 4.766, 5.965], [3.866, 1.414, 7.476], [3.596, 0.218, 10.919], [10.251, 10.172, 9.813], [5.513, 8.206, 5.351], [5.839, 3.238, 10.832], [8.765, 9.824, 6.283], [5.03, 0.634, 8.292], [2.208, 0.648, 5.527], [0.824, 9.294, 14.872], [8.916, 0.288, 12.04], [5.604, 7.016, 8.988], [7.824, 7.932, 12.471], [8.438, 1.575, 9.806], [8.962, 6.721, 6.474], [2.563, 5.877, 9.949], [8.94, 5.704, 7.754], [10.147, 10.12, 5.439], [0.547, 4.121, 13.45], [7.987, 1.631, 8.27], [7.657, 6.452, 5.504], [0.04, 3.918, 8.911], [5.44, 9.821, 7.401], [5.764, 9.775, 5.794], [8.961, 4.293, 8.551], [5.273, 7.315, 12.93], [6.506, 7.248, 11.848], [1.012, 1.62, 8.457], [3.611, 1.467, 5.875], [2.461, 5.691, 5.362], [4.635, 3.023, 11.911], [8.666, 0.412, 7.473], [9.072, 2.374, 14.765], [1.766, 6.825, 7.609], [1.068, 0.071, 8.952], [6.324, 6.992, 7.548], [8.047, 4.454, 9.876], [2.369, 4.643, 10.979], [6.371, 1.542, 8.343], [6.106, 6.777, 5.942], [0.189, 2.024, 10.902], [8.414, 3.063, 7.621], [5.112, 5.533, 5.539], [3.711, 9.65, 12.07], [1.471, 6.856, 6.0], [6.232, 7.758, 10.304], [2.284, 10.466, 10.004], [4.819, 0.511, 5.199], [3.736, 4.438, 11.888], [8.879, 8.308, 6.879], [3.774, 1.696, 11.663], [3.632, 4.993, 7.586], [3.628, 3.132, 5.553], [9.839, 2.943, 13.469], [8.905, 0.755, 14.937], [9.559, 0.848, 10.714], [4.833, 8.1, 15.95], [1.202, 9.896, 5.945], [1.726, 8.403, 5.466], [6.566, 4.629, 10.47], [1.096, 9.805, 7.55], [4.09, 7.516, 8.629], [7.354, 10.024, 5.467], [1.16, 6.83, 17.601], [2.298, 3.328, 10.035], [0.869, 2.735, 9.604], [10.402, 6.494, 5.733], [4.131, 9.386, 23.367], [9.388, 9.381, 23.379], [5.278, 0.633, 23.801], [4.852, 9.85, 17.171], [1.438, 4.133, 20.182], [0.352, 2.381, 21.983], [4.551, 0.073, 19.082], [5.603, 5.885, 21.982], [5.274, 4.136, 23.796], [2.144, 4.096, 17.812], [4.127, 5.882, 23.367], [8.134, 2.381, 21.796], [6.77, 7.368, 16.408], [1.469, 0.633, 22.265], [6.987, 4.004, 20.15], [10.077, 1.068, 17.364], [6.585, 8.885, 17.828], [7.74, 5.951, 19.653], [0.354, 9.383, 21.984], [8.129, 5.885, 21.796], [1.831, 7.726, 20.086], [10.029, 8.706, 14.07], [6.047, 0.972, 17.069], [1.464, 7.632, 22.261], [4.102, 4.216, 17.233], [2.034, 2.477, 19.108], [6.706, 7.672, 20.225], [2.838, 0.638, 23.74], [8.17, 9.865, 13.606], [0.031, 7.627, 23.794], [1.998, 5.856, 19.236], [5.273, 7.633, 23.798], [6.902, 5.775, 15.059], [7.018, 0.638, 20.089], [8.092, 0.633, 23.758], [2.972, 7.234, 16.509], [4.128, 2.382, 23.369], [3.691, 6.119, 18.281], [2.877, 5.879, 21.778], [1.36, 0.191, 14.37], [1.465, 4.131, 22.262], [2.883, 9.394, 21.779], [1.568, 1.401, 17.322], [5.609, 9.386, 21.988], [5.94, 1.94, 18.763], [6.028, 3.597, 17.473], [2.834, 4.134, 23.735], [9.386, 2.379, 23.379], [0.349, 5.88, 21.979], [8.093, 2.241, 18.188], [8.088, 7.634, 23.753], [6.719, 4.134, 22.278], [0.031, 4.13, 23.797], [9.238, 9.922, 18.359], [2.881, 2.381, 21.778], [9.192, 4.687, 18.923], [2.835, 7.635, 23.73], [0.28, 9.547, 16.462], [2.944, 9.505, 19.722], [7.604, 3.024, 15.035], [9.383, 5.879, 23.378], [6.906, 5.96, 17.88], [8.088, 4.132, 23.752], [8.138, 9.391, 21.797], [8.855, 2.95, 19.838], [0.035, 0.63, 23.799], [3.9, 5.627, 15.651], [6.723, 0.634, 22.282], [3.084, 8.887, 17.768], [5.608, 2.383, 21.989], [6.718, 7.634, 22.279], [9.069, 7.552, 19.297], [5.785, 1.787, 15.033], [10.031, 8.05, 17.617], [1.786, 3.461, 14.202], [8.916, 6.941, 16.418], [7.954, 4.224, 16.864], [4.064, 2.737, 18.871], [1.073, 4.663, 11.947], [10.448, 1.992, 19.128], [9.845, 2.747, 16.183], [4.121, 0.198, 15.436], [4.088, 2.884, 15.8], [7.452, 8.553, 15.0], [2.017, 8.161, 15.023], [8.898, 6.848, 14.2], [2.322, 1.794, 15.312], [7.723, 9.286, 19.555], [6.689, 5.57, 11.835], [1.841, 0.546, 20.054], [6.286, 0.116, 13.664], [5.149, 5.309, 13.914], [4.623, 9.263, 13.843]]}, "structure_after_r2SCAN": {"cell_angstrom": [10.5, 10.5, 29.0], "elements": "O O O Si O Si O Si O O O Si Si O Si O Si O O Si O O O Si Si O O O Si Si O Si O Si O Si O Si O Si O O Si O Si O O O O Si O O O O O O O O O O Si O Si O Si O O O O O Si O Hf Hf O Hf O O O O O O Hf O Hf Hf O Hf O Hf O O O O O Hf Hf Hf O O Hf O Hf O O O O Hf Hf O O O Hf O O O Hf O O Hf O O O Hf O O O O O O Hf O Hf O O O Hf O O Hf O O Hf O Lu Sn O O Lu O O O O O O O O Lu Lu Sn O O O Lu Lu", "tags": "111010011010001111101001000000111001010101100100101101010011110010001110222112122122121111221112111212121121212122121122212221212111212212121221111111111111111111111", "positions_angstrom": [[10.377, 5.371, 14.096], [5.334, 3.184, 13.322], [4.774, 0.187, 9.796], [3.048, 6.274, 8.431], [5.617, 5.455, 9.454], [3.704, 4.766, 5.965], [3.866, 1.414, 7.476], [3.602, 0.228, 10.91], [10.262, 10.187, 9.802], [5.513, 8.206, 5.351], [5.859, 3.238, 10.788], [8.765, 9.824, 6.283], [5.03, 0.634, 8.292], [2.208, 0.648, 5.527], [0.932, 9.3, 14.778], [8.983, 0.332, 12.046], [5.605, 7.022, 8.98], [7.904, 7.947, 12.415], [8.447, 1.584, 9.805], [8.962, 6.721, 6.474], [2.574, 5.905, 9.949], [8.94, 5.704, 7.754], [10.147, 10.12, 5.439], [0.62, 4.127, 13.402], [7.987, 1.631, 8.27], [7.657, 6.452, 5.504], [0.04, 3.918, 8.911], [5.44, 9.821, 7.401], [5.764, 9.775, 5.794], [8.961, 4.293, 8.551], [5.358, 7.344, 12.899], [6.577, 7.269, 11.808], [1.042, 1.622, 8.441], [3.611, 1.467, 5.875], [2.461, 5.691, 5.362], [4.659, 3.028, 11.868], [8.666, 0.412, 7.473], [9.18, 2.398, 14.711], [1.766, 6.825, 7.609], [1.082, 0.077, 8.947], [6.324, 6.992, 7.548], [8.069, 4.456, 9.884], [2.4, 4.653, 10.948], [6.371, 1.542, 8.343], [6.106, 6.777, 5.942], [0.229, 2.038, 10.877], [8.414, 3.063, 7.621], [5.112, 5.533, 5.539], [3.742, 9.66, 12.06], [1.471, 6.856, 6.0], [6.264, 7.771, 10.277], [2.289, 10.465, 10.006], [4.819, 0.511, 5.199], [3.775, 4.447, 11.842], [8.879, 8.308, 6.879], [3.775, 1.714, 11.642], [3.632, 4.993, 7.586], [3.628, 3.132, 5.553], [9.935, 2.938, 13.399], [9.027, 0.777, 14.946], [9.591, 0.874, 10.696], [4.937, 8.142, 15.881], [1.202, 9.896, 5.945], [1.726, 8.403, 5.466], [6.582, 4.634, 10.449], [1.096, 9.805, 7.55], [4.09, 7.516, 8.629], [7.354, 10.024, 5.467], [1.258, 6.862, 17.509], [2.33, 3.348, 9.991], [0.898, 2.748, 9.576], [10.402, 6.494, 5.733], [4.254, 9.417, 23.262], [9.511, 9.412, 23.274], [5.401, 0.664, 23.696], [4.95, 9.893, 17.102], [1.537, 4.155, 20.083], [0.475, 2.412, 21.878], [4.647, 0.11, 19.004], [5.727, 5.916, 21.877], [5.397, 4.166, 23.692], [2.239, 4.143, 17.713], [4.25, 5.913, 23.262], [8.257, 2.412, 21.692], [6.846, 7.39, 16.344], [1.592, 0.664, 22.16], [7.104, 4.034, 20.052], [10.183, 1.086, 17.23], [6.692, 8.923, 17.743], [7.836, 5.978, 19.557], [0.478, 9.413, 21.879], [8.252, 5.915, 21.691], [1.929, 7.756, 19.99], [10.128, 8.698, 14.002], [6.153, 1.002, 16.997], [1.587, 7.662, 22.156], [4.213, 4.254, 17.158], [2.128, 2.516, 18.978], [6.814, 7.709, 20.123], [2.961, 0.668, 23.635], [8.272, 9.888, 13.599], [0.154, 7.658, 23.69], [2.097, 5.882, 19.141], [5.397, 7.664, 23.693], [7.013, 5.788, 14.995], [7.125, 0.656, 19.99], [8.215, 0.664, 23.653], [3.069, 7.265, 16.423], [4.252, 2.413, 23.264], [3.79, 6.157, 18.195], [3.0, 5.91, 21.673], [1.439, 0.204, 14.267], [1.588, 4.162, 22.157], [3.006, 9.424, 21.675], [1.676, 1.426, 17.19], [5.732, 9.417, 21.883], [6.051, 1.991, 18.676], [6.137, 3.626, 17.364], [2.957, 4.165, 23.631], [9.509, 2.409, 23.274], [0.472, 5.911, 21.874], [8.189, 2.298, 18.109], [8.212, 7.664, 23.648], [6.842, 4.164, 22.174], [0.154, 4.161, 23.692], [9.358, 9.957, 18.272], [3.004, 2.411, 21.674], [9.308, 4.741, 18.834], [2.958, 7.666, 23.625], [0.396, 9.55, 16.37], [3.038, 9.54, 19.619], [7.708, 3.044, 14.946], [9.506, 5.91, 23.273], [6.98, 5.982, 17.802], [8.211, 4.163, 23.648], [8.261, 9.421, 21.692], [8.994, 2.992, 19.73], [0.158, 0.661, 23.695], [4.028, 5.675, 15.582], [6.846, 0.665, 22.177], [3.19, 8.914, 17.677], [5.731, 2.414, 21.884], [6.842, 7.665, 22.174], [9.18, 7.583, 19.217], [5.885, 1.829, 14.975], [10.137, 8.075, 17.534], [1.894, 3.492, 14.11], [9.011, 6.948, 16.363], [8.07, 4.283, 16.76], [4.166, 2.783, 18.784], [1.103, 4.692, 11.905], [10.556, 2.024, 18.994], [9.951, 2.813, 16.11], [4.208, 0.244, 15.363], [4.176, 2.925, 15.729], [7.558, 8.557, 14.948], [2.15, 8.19, 14.914], [8.975, 6.845, 14.135], [2.444, 1.801, 15.192], [7.837, 9.318, 19.451], [6.733, 5.586, 11.806], [1.944, 0.582, 19.95], [6.392, 0.136, 13.643], [5.25, 5.321, 13.848], [4.713, 9.289, 13.8]]}, "run_times": ["melt and quench of 2 cells with the learned potential PET-MAD, 64 runs (165 atoms): 3,863 to 7,156 s each on 4 vCPUs (AMD EPYC).", "r²SCAN relaxation, 128 runs (165 atoms): 141 to 1,082 s each on 16 vCPUs (AMD EPYC, Intel Xeon).", "HSE06 single point, 4 runs (165 atoms): 471 to 678 s each on 16 vCPUs (AMD EPYC)."]}